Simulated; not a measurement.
{"series": "Ions by the loss of NHMe2 from MCl2(NHMe2), in the gas", "what_changes": "the central atom, M", "about": "These values are gathered from the members' own records, and the series may have further members that aren't given here. A pair of members is compared in the methods that have both. The methods disagree on it if two put it in opposite orders, each by more than any stated margin, and it's otherwise too close to tell if one is within that margin. Signs are counted likewise. A percentage is null where the mean size is within the margin. Agreement between methods doesn't show that they're right.", "quantities": [{"quantity": "the threshold at 0 K of dissociative ionisation, in eV", "methods_and_checks": ["A threshold is the least energy that an electron has to bring for the parts at rest, with no barrier or resonance calculated, and a negative one means that the step gives out energy. Single points in PySCF, in a triple-zeta basis with diffuse functions (quadruple zeta for CCSD(T)), on ωB97X-D3(BJ) structures, with a shared spin–orbit shift and, unless the value is vertical, zero-point energy. A member may never have been made. Each ion has the lowest form that any start reached. Other isomers weren't searched for, and may lie lower. The check that follows covers only the members that are marked as within it. On 16 measured thresholds of dissociative ionisation (of halomethanes, three hydrides and three carbonyls), ωB97M-V is off by a mean of 0.25 eV (2.1%), which passes the limit of 3% that was set beforehand, as do its trends."], "members": [{"member": "e⁻ + CoCl2(NHMe2) → CoCl2⁺ + HNMe2 + 2 e⁻", "ωB97M-V": 12.12, "PBE0-D3(BJ)": 11.72, "r²SCAN-D4": 11.29, "B2GP-PLYP-D3(BJ)": 11.98, "CCSD(T)": 12.07}, {"member": "e⁻ + NiCl2(NHMe2) → NiCl2⁺ + HNMe2 + 2 e⁻", "note": "The methods disagree on the spin of NiCl2⁺: in CCSD(T) the quartet, at the neutral's structure, is 0.12 eV below the relaxed doublet that is given, in electronic energy. The methods disagree on the spin of NiCl2⁺: the quartet is lower in PBE0-D3(BJ) and r²SCAN-D4, by up to 0.57 eV. The relaxed NiCl2⁺ is taken as the doublet in every method. In ωB97M-V, NiCl2⁺ is a mixture of spins (⟨S²⟩ is 1.50, against 0.75 for a pure doublet), and no energy is corrected for that.", "ωB97M-V": 12.81, "PBE0-D3(BJ)": 12.68, "r²SCAN-D4": 12.77, "B2GP-PLYP-D3(BJ)": 12.94, "CCSD(T)": 13.14}, {"member": "e⁻ + ZnCl2(NHMe2) → ZnCl2⁺ + HNMe2 + 2 e⁻", "ωB97M-V": 12.78, "PBE0-D3(BJ)": 12.5, "r²SCAN-D4": 12.34, "B2GP-PLYP-D3(BJ)": 12.8, "CCSD(T)": 12.92}, {"member": "e⁻ + SiCl2(NHMe2) → SiCl2⁺ + HNMe2 + 2 e⁻", "ωB97M-V": 10.8, "PBE0-D3(BJ)": 10.71, "r²SCAN-D4": 10.55, "B2GP-PLYP-D3(BJ)": 10.72, "CCSD(T)": 10.84}, {"member": "e⁻ + GeCl2(NHMe2) → GeCl2⁺ + HNMe2 + 2 e⁻", "ωB97M-V": 11.27, "PBE0-D3(BJ)": 11.2, "r²SCAN-D4": 11.18, "B2GP-PLYP-D3(BJ)": 11.29, "CCSD(T)": 11.36}, {"member": "e⁻ + SnCl2(NHMe2) → SnCl2⁺ + HNMe2 + 2 e⁻", "ωB97M-V": 11.1, "PBE0-D3(BJ)": 11.01, "r²SCAN-D4": 11.0, "B2GP-PLYP-D3(BJ)": 11.17, "CCSD(T)": 11.21}], "agreement": {"margin": 0.05, "all methods": {"on_each_member's_sign": {"agree": 6, "disagree": 0}, "on_each_pair's_order": {"agree": 14, "disagree": 0, "too_close_to_tell": 1}}, "PBE0-D3(BJ) against ωB97M-V": {"on_each_member's_sign": {"agree": 6, "disagree": 0}, "on_each_pair's_order": {"agree": 14, "disagree": 0, "too_close_to_tell": 1}, "mean_difference": -0.177, "mean_absolute_difference_as_percent_of_the_mean_size": 1.5, "mean_absolute_difference_in_changes_between_members_as_percent_of_their_mean_size": 14.2}, "r²SCAN-D4 against ωB97M-V": {"on_each_member's_sign": {"agree": 6, "disagree": 0}, "on_each_pair's_order": {"agree": 14, "disagree": 0, "too_close_to_tell": 1}, "mean_difference": -0.292, "mean_absolute_difference_as_percent_of_the_mean_size": 2.5, "mean_absolute_difference_in_changes_between_members_as_percent_of_their_mean_size": 32.3}, "B2GP-PLYP-D3(BJ) against ωB97M-V": {"on_each_member's_sign": {"agree": 6, "disagree": 0}, "on_each_pair's_order": {"agree": 14, "disagree": 0, "too_close_to_tell": 1}, "mean_difference": 0.00333, "mean_absolute_difference_as_percent_of_the_mean_size": 0.6, "mean_absolute_difference_in_changes_between_members_as_percent_of_their_mean_size": 11.3}, "CCSD(T) against ωB97M-V": {"on_each_member's_sign": {"agree": 6, "disagree": 0}, "on_each_pair's_order": {"agree": 14, "disagree": 0, "too_close_to_tell": 1}, "mean_difference": 0.11, "mean_absolute_difference_as_percent_of_the_mean_size": 1.1, "mean_absolute_difference_in_changes_between_members_as_percent_of_their_mean_size": 13.9}}}, {"quantity": "the threshold at 0 K of dissociative attachment, with the electron on what remains, in eV", "methods_and_checks": ["A threshold is the least energy that an electron has to bring for the parts at rest, with no barrier or resonance calculated, and a negative one means that the step gives out energy. Single points in PySCF, in a triple-zeta basis with diffuse functions (quadruple zeta for CCSD(T)), on ωB97X-D3(BJ) structures, with a shared spin–orbit shift and, unless the value is vertical, zero-point energy. A member may never have been made. Each ion has the lowest form that any start reached. Other isomers weren't searched for, and may lie lower. Thresholds of attachment aren't checked against measurements."], "members": [{"member": "e⁻ + CoCl2(NHMe2) → CoCl2⁻ + HNMe2", "note": "In the reference determinant of B2GP-PLYP-D3(BJ), CoCl2⁻ is a mixture of spins (⟨S²⟩ is 2.17, against 2.00 for a pure triplet), which makes B2GP-PLYP-D3(BJ) less sure.", "ωB97M-V": -1.24, "PBE0-D3(BJ)": -1.1, "r²SCAN-D4": -1.19, "B2GP-PLYP-D3(BJ)": -1.34, "CCSD(T)": -1.02}, {"member": "e⁻ + NiCl2(NHMe2) → NiCl2⁻ + HNMe2", "ωB97M-V": -1.54, "PBE0-D3(BJ)": -1.41, "r²SCAN-D4": -1.21, "B2GP-PLYP-D3(BJ)": -1.93, "CCSD(T)": -1.47}, {"member": "e⁻ + ZnCl2(NHMe2) → ZnCl2⁻ + HNMe2", "ωB97M-V": -0.05, "PBE0-D3(BJ)": -0.08, "r²SCAN-D4": -0.11, "B2GP-PLYP-D3(BJ)": 0.02, "CCSD(T)": 0.15}, {"member": "e⁻ + SiCl2(NHMe2) → SiCl2⁻ + HNMe2", "ωB97M-V": 0.09, "PBE0-D3(BJ)": -0.05, "r²SCAN-D4": -0.12, "B2GP-PLYP-D3(BJ)": 0.06, "CCSD(T)": 0.06}, {"member": "e⁻ + GeCl2(NHMe2) → GeCl2⁻ + HNMe2", "ωB97M-V": -0.28, "PBE0-D3(BJ)": -0.31, "r²SCAN-D4": -0.33, "B2GP-PLYP-D3(BJ)": -0.21, "CCSD(T)": -0.23}, {"member": "e⁻ + SnCl2(NHMe2) → SnCl2⁻ + HNMe2", "ωB97M-V": -0.44, "PBE0-D3(BJ)": -0.45, "r²SCAN-D4": -0.48, "B2GP-PLYP-D3(BJ)": -0.36, "CCSD(T)": -0.38}], "agreement": {"margin": 0.05, "all methods": {"on_each_member's_sign": {"agree": 4, "disagree": 2}, "on_each_pair's_order": {"agree": 13, "disagree": 1, "too_close_to_tell": 1}}, "PBE0-D3(BJ) against ωB97M-V": {"on_each_member's_sign": {"agree": 4, "disagree": 0, "too_close_to_tell": 2}, "on_each_pair's_order": {"agree": 14, "disagree": 0, "too_close_to_tell": 1}, "mean_difference": 0.01, "mean_absolute_difference_as_percent_of_the_mean_size": 13.2, "mean_absolute_difference_in_changes_between_members_as_percent_of_their_mean_size": 16.0}, "r²SCAN-D4 against ωB97M-V": {"on_each_member's_sign": {"agree": 4, "disagree": 1, "too_close_to_tell": 1}, "on_each_pair's_order": {"agree": 13, "disagree": 0, "too_close_to_tell": 2}, "mean_difference": 0.00333, "mean_absolute_difference_as_percent_of_the_mean_size": 20.3, "mean_absolute_difference_in_changes_between_members_as_percent_of_their_mean_size": 25.6}, "B2GP-PLYP-D3(BJ) against ωB97M-V": {"on_each_member's_sign": {"agree": 5, "disagree": 0, "too_close_to_tell": 1}, "on_each_pair's_order": {"agree": 14, "disagree": 0, "too_close_to_tell": 1}, "mean_difference": -0.05, "mean_absolute_difference_as_percent_of_the_mean_size": 20.3, "mean_absolute_difference_in_changes_between_members_as_percent_of_their_mean_size": 24.9}, "CCSD(T) against ωB97M-V": {"on_each_member's_sign": {"agree": 5, "disagree": 0, "too_close_to_tell": 1}, "on_each_pair's_order": {"agree": 14, "disagree": 1}, "mean_difference": 0.095, "mean_absolute_difference_as_percent_of_the_mean_size": 17.3, "mean_absolute_difference_in_changes_between_members_as_percent_of_their_mean_size": 14.4}}}]}